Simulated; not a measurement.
{"formula": "TlAlV2O8", "space_group": "C2/m", "property": "refractive index and optical absorption", "method": {"name": "r²SCAN by independent particles, moved to HSE06's gap, without excitons, local fields, phonons or spin–orbit coupling", "program": "dft", "known_error": "In our tests on 54 crystals with direct gaps over 1.2 eV, it missed the refractive index measured below the gap by 3% on average, while Abbe numbers were about a quarter too high, and absorption near the edge was often only half the measured."}, "notes": ["If p, d or f levels of Tl form a band edge, spin–orbit coupling mixes them, which can brighten a weak or forbidden transition, though not one that parity forbids, and can shrink the spread between polarisations.", "The onsets share the error of HSE06's gap. In our tests on 25 oxides of early transition metals to which it gave 2 to 4 eV, HSE06 missed the measured gap, mostly an edge of absorption, by 0.4 eV on average, and was usually too wide.", "Coordinates of k are in the reciprocal axes of the conventional cell.", "The remaining notes are on the crystal's structure and ground state.", "In our tests on thirteen oxides of pentavalent V, the gap in r²SCAN was from 13% narrower than the measured one to 30% wider, and more often wider."], "values": {"refractive_index_at_long_wavelengths": 2.1, "electronic_permittivity": 4.41, "refractive_index_at_589_nm": 2.17, "refractive_index_at_589_nm_by_polarisation": {"along b": 2.11, "nearly perpendicular to the bc plane": 2.16, "at 7° from c": 2.24}, "birefringence_at_long_wavelengths": 0.125, "birefringence_at_589_nm": 0.129, "abbe_number": 21, "onset_of_direct_absorption_at_1_per_μm_eV": 3.97, "onset_above_band_gap_eV": 0.44, "onset_of_direct_absorption_at_10_per_μm_eV": 4.54, "direct_absorption_at_589_nm_per_μm": 0, "efficiency_of_an_ideal_solar_cell_0.5_μm_thick_by_direct_absorption_percent": 0.1}, "structure": {"cell": {"a": 8.366, "b": 5.608, "c": 6.435, "beta": 90.09}, "sites": [["Tl", "2a", 0, 0, 0], ["Al", "2c", 0, 0, 0.5], ["V", "4i", 0.3582, 0, 0.2691], ["O", "4i", 0.2213, 0, 0.4533], ["O", "4i", 0.2666, 0, 0.0393], ["O", "8j", 0.0254, 0.236, 0.7135]], "relaxed_in": "r²SCAN", "starting_structure": "a calculated one, made by putting other elements into a structure from the Materials Project or the Crystallography Open Database and relaxing it with the learned potential PET-OMat"}, "ground_state": {"method": "r²SCAN", "program": "dft", "energy_above_hull_meV_per_atom": 0, "magnetic_order": "none"}, "notes_on_the_results": {"notes": ["Every transition is moved up by 1.03 eV, which makes the least direct gap 3.70 eV, as in HSE06. The band gap in HSE06 is 3.53 eV, and without phonons nothing is absorbed between the two.", "The transition across r²SCAN's least direct gap, at the zone-boundary point k = (1, 0, 0), is forbidden or nearly so: its Kane energy 2|p|²/m is under 0.01 eV. The first transition at that point whose mean Kane energy is 1 eV or more lies 2.03 eV higher.", "Some polarisation reaches 1 per μm at 3.91 eV, and at 4.06 eV all of them do, a spread of 0.15 eV. The first polarisation lies along b and the last at 26° from c, 90° apart.", "Up to 11 eV, the mean ε₂, smoothed by 0.1 eV, has peaks of 5.8 at 6.5 eV, 6.4 at 7.3 eV and 4.8 at 8.8 eV."]}, "run_times": {"this_property": ["HSE06 single point with band energies (12 atoms, 75 k-points, bands at 6 k-points): 13 s on 16 vCPUs (AMD EPYC).", "r²SCAN single point with independent-particle optics (12 atoms, 120 k-points, 60-point k-mesh for the optics, 90 bands, k·p interpolation between the k-points): 66 s on 4 vCPUs (Intel Xeon).", "r²SCAN single point with independent-particle optics (12 atoms, 120 k-points, 1 k-point for the optics, 29 empty bands): 24 s on 4 vCPUs (Intel Xeon).", "Together these used 9.5 vCPU-minutes."]}}